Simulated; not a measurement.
{"series": "2 H at the O vacancy of amorphous InGaZnO₄ in a stack of amorphous SiO₂ on amorphous InGaZnO₄, by its depth at interface 1, amorphous InGaZnO₄ under amorphous SiO₂", "what_changes": "its depth, and with it the local bonds and strain, which differ from site to site", "about": "These values are gathered from the members' own records, and the series may have further members that aren't given here. A pair of members is compared in the methods that have both. The methods disagree on it if two put it in opposite orders, each by more than any stated margin, and it's otherwise too close to tell if one is within that margin. Signs are counted likewise. A percentage is null where the mean size is within the margin. Agreement between methods doesn't show that they're right.", "quantities": [{"quantity": "the binding energy against the free atoms or radicals, in eV, with the Fermi level at mid-gap in amorphous InGaZnO₄", "methods_and_checks": ["Plane-wave PAW DFT, with waves that fade out about a cutoff of 510 eV and end at 561, the one k-point (¼, ¼, ¼) and 0.01 eV of Gaussian smearing. The meta-GGA r²SCAN and the screened hybrid HSE06 each relaxed all the atoms, at a fixed lattice. The learned potential PET-MAD proposed the forms. Each defect is in its lowest held charge, and a group such as OH is whole unless a note says otherwise. A layer's band edges are calculated apart, in the same functional on a k-mesh, and lined up by the potential at its inner atoms. They are the bulk material's, and lack a thin layer's confinement, though a monolayer's are those of the lone sheet. A crystal's have r²SCAN's shift from spin–orbit coupling, which nothing else has, and a glass's lie in the tails of its bands. Against 10 measured activation energies of H₂'s reaction with dangling bonds and of the H's loss, with zero-point terms, HSE06 was 0.35 eV off on average (16% of their size). That missed our marks, but beat predicting no change between like cases. The others' mean misses were: HISS 0.36 eV (17%), r²SCAN 0.39 eV (18%). At the Si and Ge of a channel, its barriers counted from H₂ in the gas were on average 0.33 eV too low (21%), and its energies to free an H atom 0.48 eV too high (18%). Some of the measured barriers count from H₂ dissolved in the oxide, which could move that first error by 0.1 eV (6%) either way. Those are all in Si, SiGe, SiC or SiO₂, and no other material's, passivant's or step's energy was checked. r²SCAN's anharmonic X–H stretches were on average 2.6% from 12 measured ones, some of them on free surfaces. That failed our check, as it did no better between like cases than predicting no change. Against 10 measured levels of dangling bonds at Si and SiC under SiO₂, HSE06 was 0.58 eV off on average (28% of the gap). That failed our check, as it did no better between like cases than predicting no change. On Si its +1/0 levels were on average 0.31 eV too low (28%), and its 0/−1 levels 0.13 eV too high (12%). On SiC those of a C adatom over a second-layer C, which may not be the measured centre, were 2.01 eV too high (62%). Against 46 measured levels of main-group defects in bulk crystals, placed in the middle of such stacks' channels, HSE06 gave a value for 43, and was 0.13 eV off on average (7% of the gap). That missed our marks, but beat predicting no change between like cases. Against 24 measured levels of transition metals placed likewise, HSE06 was 0.18 eV off on average (13% of the gap). That passed our check. Against 9 measured levels in insulators, which are less surely assigned, HSE06 gave a value for 7, and was 0.54 eV off on average (8% of the insulator's calculated gap), mostly too low. That missed our marks, but beat predicting no change between like cases. Against 36 measured valence offsets at insulators, HSE06 was 0.73 eV off on average (36% of their size), mostly too low. That missed our marks, but beat predicting no change between like cases. HSE06's isotropic hyperfine couplings were a median of 22% from 9 measured ones. That missed our marks, but beat predicting no change between like cases. For amorphous SiO₂ on amorphous InGaZnO₄, the HSE06 barrier for holes from amorphous InGaZnO₄ into amorphous SiO₂, as a mean over its interfaces, is 0.81 eV (51%) under one laboratory's measurement."], "members": [{"member": "at a depth of 1.3 Å (O123, which was bonded to two In and one Ga)", "note": "At mid-gap HSE06 has the charge +2 when bare, and +4 with the passivant. In HSE06's charge +4 the passivant has left the vacancy's neighbours, and bonds only to O61 and O176. That charge's energies and levels are those of the open vacancy with the passivant beside it. Bare: In charge +1 the atoms ended in different forms in HSE06 and r²SCAN, so part of their difference is one of structure. With the passivant: In HSE06's charge +4 the stack has rebonded well beyond the defect, and an atom over 5 Å away has moved by over 1 Å. Its energy and levels include that rearrangement.", "HSE06": 7.19, "HISS": 7.35, "r²SCAN": 6.5}, {"member": "at a depth of 2.2 Å (O130, which was bonded to one Ga, one In and one Zn)", "note": "At mid-gap HSE06 has the charge +2 when bare, and +4 with the passivant. In HSE06's charge +4 the passivant has left the vacancy's neighbours, and bonds only to O61 and O123. That charge's energies and levels are those of the open vacancy with the passivant beside it. In HSE06's charge +3 the passivant has left the vacancy's neighbours, and bonds only to O67 and O128. That charge's energies and levels are those of the open vacancy with the passivant beside it. In HSE06's charge +2 the passivant has left the vacancy's neighbours, and bonds only to O123 and O176. That charge's energies and levels are those of the open vacancy with the passivant beside it. Bare: In r²SCAN charge +2 lies 0.58 eV lower, by its relaxation alone, once the defect has moved to a site nearby, which isn't counted here. With the passivant: In HSE06's charge +4 the stack has rebonded well beyond the defect, and an atom over 5 Å away has moved by over 1 Å. Its energy and levels include that rearrangement. With the passivant: In HSE06 the far atoms' potential fits the model of charge +4 poorly, so its correction is less sure.", "HSE06": 7.31, "HISS": 7.41, "r²SCAN": 6.74}, {"member": "at a depth of 3.3 Å (O178, which was bonded to two Zn, one Ga and one In)", "note": "At mid-gap HSE06 has the charge +2 when bare, and +4 with the passivant. In HSE06's charge +4 the passivant has left the vacancy's neighbours, and bonds only to O61 and O203. That charge's energies and levels are those of the open vacancy with the passivant beside it. Bare: In HSE06 these atoms have left their sites in the clean stack, by up to 3.6 Å: in charge 0, Ga11 and Zn41. The energies and levels of such a charge include that rearrangement. Bare: In charge +1 the atoms ended in different forms in HSE06 and r²SCAN, so part of their difference is one of structure. Bare: In HSE06's charge +2 and +1 the stack has rebonded well beyond the defect, and an atom over 5 Å away has moved by over 1 Å. Its energy and levels include that rearrangement. With the passivant: In HSE06 these atoms have left their sites in the clean stack, by up to 1.6 Å: in charge +4, Zn49. The energies and levels of such a charge include that rearrangement. With the passivant: In HSE06's charge +4 the stack has rebonded well beyond the defect, and an atom over 5 Å away has moved by over 1 Å. Its energy and levels include that rearrangement. With the passivant: In HSE06 the far atoms' potential fits the model of charge +4 poorly, so its correction is less sure.", "HSE06": 7.0, "HISS": 7.22, "r²SCAN": 6.31}, {"member": "at a depth of 6.4 Å (O231, which was bonded to one Ga, one In and one Zn)", "note": "At mid-gap HSE06 has the charge +2 when bare, and +4 with the passivant. In HSE06's charge +4 the passivant has left the vacancy's neighbours, and bonds only to O128 and O225. That charge's energies and levels are those of the open vacancy with the passivant beside it. In HSE06's charge +3 the passivant has left the vacancy's neighbours, and bonds only to O128 and O225. That charge's energies and levels are those of the open vacancy with the passivant beside it. In HSE06's charge +2 the passivant has left the vacancy's neighbours, and bonds only to O188 and O78. That charge's energies and levels are those of the open vacancy with the passivant beside it. Bare: In r²SCAN charge +2 lies 0.51 eV lower, by its relaxation alone, once the defect has moved to a site nearby, which isn't counted here. With the passivant: In HSE06 these atoms have left their sites in the clean stack, by up to 1.5 Å: in charge +4, Ga16. The energies and levels of such a charge include that rearrangement. With the passivant: In HSE06's charge +4 the stack has rebonded well beyond the defect, and an atom over 5 Å away has moved by over 1 Å. Its energy and levels include that rearrangement. With the passivant: In HSE06 the far atoms' potential fits the model of charge +4 poorly, so its correction is less sure.", "HSE06": 7.77, "HISS": 8.12, "r²SCAN": 7.04}], "agreement": {"margin": 0.05, "all methods": {"on_each_member's_sign": {"agree": 4, "disagree": 0}, "on_each_pair's_order": {"agree": 6, "disagree": 0}}, "HISS against HSE06": {"on_each_member's_sign": {"agree": 4, "disagree": 0}, "on_each_pair's_order": {"agree": 6, "disagree": 0}, "mean_difference": 0.207, "mean_absolute_difference_as_percent_of_the_mean_size": 2.8, "mean_absolute_difference_in_changes_between_members_as_percent_of_their_mean_size": 33.3}, "r²SCAN against HSE06": {"on_each_member's_sign": {"agree": 4, "disagree": 0}, "on_each_pair's_order": {"agree": 6, "disagree": 0}, "mean_difference": -0.67, "mean_absolute_difference_as_percent_of_the_mean_size": 9.2, "mean_absolute_difference_in_changes_between_members_as_percent_of_their_mean_size": 19.8}}}, {"quantity": "the energy that passivation takes up, in eV, with atoms exchanged with their elements and the Fermi level at mid-gap in amorphous InGaZnO₄", "methods_and_checks": ["Plane-wave PAW DFT, with waves that fade out about a cutoff of 510 eV and end at 561, the one k-point (¼, ¼, ¼) and 0.01 eV of Gaussian smearing. The meta-GGA r²SCAN and the screened hybrid HSE06 each relaxed all the atoms, at a fixed lattice. The learned potential PET-MAD proposed the forms. Each defect is in its lowest held charge, and a group such as OH is whole unless a note says otherwise. A layer's band edges are calculated apart, in the same functional on a k-mesh, and lined up by the potential at its inner atoms. They are the bulk material's, and lack a thin layer's confinement, though a monolayer's are those of the lone sheet. A crystal's have r²SCAN's shift from spin–orbit coupling, which nothing else has, and a glass's lie in the tails of its bands. Against 10 measured activation energies of H₂'s reaction with dangling bonds and of the H's loss, with zero-point terms, HSE06 was 0.35 eV off on average (16% of their size). That missed our marks, but beat predicting no change between like cases. The others' mean misses were: HISS 0.36 eV (17%), r²SCAN 0.39 eV (18%). At the Si and Ge of a channel, its barriers counted from H₂ in the gas were on average 0.33 eV too low (21%), and its energies to free an H atom 0.48 eV too high (18%). Some of the measured barriers count from H₂ dissolved in the oxide, which could move that first error by 0.1 eV (6%) either way. Those are all in Si, SiGe, SiC or SiO₂, and no other material's, passivant's or step's energy was checked. r²SCAN's anharmonic X–H stretches were on average 2.6% from 12 measured ones, some of them on free surfaces. That failed our check, as it did no better between like cases than predicting no change. Against 10 measured levels of dangling bonds at Si and SiC under SiO₂, HSE06 was 0.58 eV off on average (28% of the gap). That failed our check, as it did no better between like cases than predicting no change. On Si its +1/0 levels were on average 0.31 eV too low (28%), and its 0/−1 levels 0.13 eV too high (12%). On SiC those of a C adatom over a second-layer C, which may not be the measured centre, were 2.01 eV too high (62%). Against 46 measured levels of main-group defects in bulk crystals, placed in the middle of such stacks' channels, HSE06 gave a value for 43, and was 0.13 eV off on average (7% of the gap). That missed our marks, but beat predicting no change between like cases. Against 24 measured levels of transition metals placed likewise, HSE06 was 0.18 eV off on average (13% of the gap). That passed our check. Against 9 measured levels in insulators, which are less surely assigned, HSE06 gave a value for 7, and was 0.54 eV off on average (8% of the insulator's calculated gap), mostly too low. That missed our marks, but beat predicting no change between like cases. Against 36 measured valence offsets at insulators, HSE06 was 0.73 eV off on average (36% of their size), mostly too low. That missed our marks, but beat predicting no change between like cases. HSE06's isotropic hyperfine couplings were a median of 22% from 9 measured ones. That missed our marks, but beat predicting no change between like cases. For amorphous SiO₂ on amorphous InGaZnO₄, the HSE06 barrier for holes from amorphous InGaZnO₄ into amorphous SiO₂, as a mean over its interfaces, is 0.81 eV (51%) under one laboratory's measurement."], "members": [{"member": "at a depth of 1.3 Å (O123, which was bonded to two In and one Ga)", "note": "At mid-gap HSE06 has the charge +2 when bare, and +4 with the passivant. In HSE06's charge +4 the passivant has left the vacancy's neighbours, and bonds only to O61 and O176. That charge's energies and levels are those of the open vacancy with the passivant beside it. Bare: In charge +1 the atoms ended in different forms in HSE06 and r²SCAN, so part of their difference is one of structure. With the passivant: In HSE06's charge +4 the stack has rebonded well beyond the defect, and an atom over 5 Å away has moved by over 1 Å. Its energy and levels include that rearrangement."}, {"member": "at a depth of 2.2 Å (O130, which was bonded to one Ga, one In and one Zn)", "note": "At mid-gap HSE06 has the charge +2 when bare, and +4 with the passivant. In HSE06's charge +4 the passivant has left the vacancy's neighbours, and bonds only to O61 and O123. That charge's energies and levels are those of the open vacancy with the passivant beside it. In HSE06's charge +3 the passivant has left the vacancy's neighbours, and bonds only to O67 and O128. That charge's energies and levels are those of the open vacancy with the passivant beside it. In HSE06's charge +2 the passivant has left the vacancy's neighbours, and bonds only to O123 and O176. That charge's energies and levels are those of the open vacancy with the passivant beside it. Bare: In r²SCAN charge +2 lies 0.58 eV lower, by its relaxation alone, once the defect has moved to a site nearby, which isn't counted here. With the passivant: In HSE06's charge +4 the stack has rebonded well beyond the defect, and an atom over 5 Å away has moved by over 1 Å. Its energy and levels include that rearrangement. With the passivant: In HSE06 the far atoms' potential fits the model of charge +4 poorly, so its correction is less sure.", "HSE06": -2.78, "HISS": -2.88, "r²SCAN": -2.07}, {"member": "at a depth of 3.3 Å (O178, which was bonded to two Zn, one Ga and one In)", "note": "At mid-gap HSE06 has the charge +2 when bare, and +4 with the passivant. In HSE06's charge +4 the passivant has left the vacancy's neighbours, and bonds only to O61 and O203. That charge's energies and levels are those of the open vacancy with the passivant beside it. Bare: In HSE06 these atoms have left their sites in the clean stack, by up to 3.6 Å: in charge 0, Ga11 and Zn41. The energies and levels of such a charge include that rearrangement. Bare: In charge +1 the atoms ended in different forms in HSE06 and r²SCAN, so part of their difference is one of structure. Bare: In HSE06's charge +2 and +1 the stack has rebonded well beyond the defect, and an atom over 5 Å away has moved by over 1 Å. Its energy and levels include that rearrangement. With the passivant: In HSE06 these atoms have left their sites in the clean stack, by up to 1.6 Å: in charge +4, Zn49. The energies and levels of such a charge include that rearrangement. With the passivant: In HSE06's charge +4 the stack has rebonded well beyond the defect, and an atom over 5 Å away has moved by over 1 Å. Its energy and levels include that rearrangement. With the passivant: In HSE06 the far atoms' potential fits the model of charge +4 poorly, so its correction is less sure.", "HSE06": -2.47, "HISS": -2.7, "r²SCAN": -1.64}, {"member": "at a depth of 6.4 Å (O231, which was bonded to one Ga, one In and one Zn)", "note": "At mid-gap HSE06 has the charge +2 when bare, and +4 with the passivant. In HSE06's charge +4 the passivant has left the vacancy's neighbours, and bonds only to O128 and O225. That charge's energies and levels are those of the open vacancy with the passivant beside it. In HSE06's charge +3 the passivant has left the vacancy's neighbours, and bonds only to O128 and O225. That charge's energies and levels are those of the open vacancy with the passivant beside it. In HSE06's charge +2 the passivant has left the vacancy's neighbours, and bonds only to O188 and O78. That charge's energies and levels are those of the open vacancy with the passivant beside it. Bare: In r²SCAN charge +2 lies 0.51 eV lower, by its relaxation alone, once the defect has moved to a site nearby, which isn't counted here. With the passivant: In HSE06 these atoms have left their sites in the clean stack, by up to 1.5 Å: in charge +4, Ga16. The energies and levels of such a charge include that rearrangement. With the passivant: In HSE06's charge +4 the stack has rebonded well beyond the defect, and an atom over 5 Å away has moved by over 1 Å. Its energy and levels include that rearrangement. With the passivant: In HSE06 the far atoms' potential fits the model of charge +4 poorly, so its correction is less sure.", "HSE06": -3.24, "HISS": -3.59, "r²SCAN": -2.38}]}, {"quantity": "the level +4/+2 with the passivant, in eV over the valence edge of amorphous InGaZnO₄", "methods_and_checks": ["Plane-wave PAW DFT, with waves that fade out about a cutoff of 510 eV and end at 561, the one k-point (¼, ¼, ¼) and 0.01 eV of Gaussian smearing. The meta-GGA r²SCAN and the screened hybrid HSE06 each relaxed all the atoms, at a fixed lattice. The learned potential PET-MAD proposed the forms. Each defect is in its lowest held charge, and a group such as OH is whole unless a note says otherwise. A layer's band edges are calculated apart, in the same functional on a k-mesh, and lined up by the potential at its inner atoms. They are the bulk material's, and lack a thin layer's confinement, though a monolayer's are those of the lone sheet. A crystal's have r²SCAN's shift from spin–orbit coupling, which nothing else has, and a glass's lie in the tails of its bands. Against 10 measured activation energies of H₂'s reaction with dangling bonds and of the H's loss, with zero-point terms, HSE06 was 0.35 eV off on average (16% of their size). That missed our marks, but beat predicting no change between like cases. The others' mean misses were: HISS 0.36 eV (17%), r²SCAN 0.39 eV (18%). At the Si and Ge of a channel, its barriers counted from H₂ in the gas were on average 0.33 eV too low (21%), and its energies to free an H atom 0.48 eV too high (18%). Some of the measured barriers count from H₂ dissolved in the oxide, which could move that first error by 0.1 eV (6%) either way. Those are all in Si, SiGe, SiC or SiO₂, and no other material's, passivant's or step's energy was checked. r²SCAN's anharmonic X–H stretches were on average 2.6% from 12 measured ones, some of them on free surfaces. That failed our check, as it did no better between like cases than predicting no change. Against 10 measured levels of dangling bonds at Si and SiC under SiO₂, HSE06 was 0.58 eV off on average (28% of the gap). That failed our check, as it did no better between like cases than predicting no change. On Si its +1/0 levels were on average 0.31 eV too low (28%), and its 0/−1 levels 0.13 eV too high (12%). On SiC those of a C adatom over a second-layer C, which may not be the measured centre, were 2.01 eV too high (62%). Against 46 measured levels of main-group defects in bulk crystals, placed in the middle of such stacks' channels, HSE06 gave a value for 43, and was 0.13 eV off on average (7% of the gap). That missed our marks, but beat predicting no change between like cases. Against 24 measured levels of transition metals placed likewise, HSE06 was 0.18 eV off on average (13% of the gap). That passed our check. Against 9 measured levels in insulators, which are less surely assigned, HSE06 gave a value for 7, and was 0.54 eV off on average (8% of the insulator's calculated gap), mostly too low. That missed our marks, but beat predicting no change between like cases. Against 36 measured valence offsets at insulators, HSE06 was 0.73 eV off on average (36% of their size), mostly too low. That missed our marks, but beat predicting no change between like cases. HSE06's isotropic hyperfine couplings were a median of 22% from 9 measured ones. That missed our marks, but beat predicting no change between like cases. For amorphous SiO₂ on amorphous InGaZnO₄, the HSE06 barrier for holes from amorphous InGaZnO₄ into amorphous SiO₂, as a mean over its interfaces, is 0.81 eV (51%) under one laboratory's measurement."], "members": [{"member": "at a depth of 1.3 Å (O123, which was bonded to two In and one Ga)", "note": "In HSE06's charge +4 the passivant has left the vacancy's neighbours, and bonds only to O61 and O176. That charge's energies and levels are those of the open vacancy with the passivant beside it. Bare: In charge +1 the atoms ended in different forms in HSE06 and r²SCAN, so part of their difference is one of structure. With the passivant: In HSE06's charge +4 the stack has rebonded well beyond the defect, and an atom over 5 Å away has moved by over 1 Å. Its energy and levels include that rearrangement."}, {"member": "at a depth of 2.2 Å (O130, which was bonded to one Ga, one In and one Zn)", "note": "In HSE06's charge +4 the passivant has left the vacancy's neighbours, and bonds only to O61 and O123. That charge's energies and levels are those of the open vacancy with the passivant beside it. In HSE06's charge +3 the passivant has left the vacancy's neighbours, and bonds only to O67 and O128. That charge's energies and levels are those of the open vacancy with the passivant beside it. In HSE06's charge +2 the passivant has left the vacancy's neighbours, and bonds only to O123 and O176. That charge's energies and levels are those of the open vacancy with the passivant beside it. Bare: In r²SCAN charge +2 lies 0.58 eV lower, by its relaxation alone, once the defect has moved to a site nearby, which isn't counted here. With the passivant: In HSE06's charge +4 the stack has rebonded well beyond the defect, and an atom over 5 Å away has moved by over 1 Å. Its energy and levels include that rearrangement. With the passivant: In HSE06 the far atoms' potential fits the model of charge +4 poorly, so its correction is less sure.", "HSE06": 2.18, "HISS": 2.78, "r²SCAN": 1.2}, {"member": "at a depth of 3.3 Å (O178, which was bonded to two Zn, one Ga and one In)", "note": "In HSE06's charge +4 the passivant has left the vacancy's neighbours, and bonds only to O61 and O203. That charge's energies and levels are those of the open vacancy with the passivant beside it. Bare: In HSE06 these atoms have left their sites in the clean stack, by up to 3.6 Å: in charge 0, Ga11 and Zn41. The energies and levels of such a charge include that rearrangement. Bare: In charge +1 the atoms ended in different forms in HSE06 and r²SCAN, so part of their difference is one of structure. Bare: In HSE06's charge +2 and +1 the stack has rebonded well beyond the defect, and an atom over 5 Å away has moved by over 1 Å. Its energy and levels include that rearrangement. With the passivant: In HSE06 these atoms have left their sites in the clean stack, by up to 1.6 Å: in charge +4, Zn49. The energies and levels of such a charge include that rearrangement. With the passivant: In HSE06's charge +4 the stack has rebonded well beyond the defect, and an atom over 5 Å away has moved by over 1 Å. Its energy and levels include that rearrangement. With the passivant: In HSE06 the far atoms' potential fits the model of charge +4 poorly, so its correction is less sure.", "HSE06": 2.39, "HISS": 2.96, "TASK": 1.49, "r²SCAN": 1.42}, {"member": "at a depth of 6.4 Å (O231, which was bonded to one Ga, one In and one Zn)", "note": "In HSE06's charge +4 the passivant has left the vacancy's neighbours, and bonds only to O128 and O225. That charge's energies and levels are those of the open vacancy with the passivant beside it. In HSE06's charge +3 the passivant has left the vacancy's neighbours, and bonds only to O128 and O225. That charge's energies and levels are those of the open vacancy with the passivant beside it. In HSE06's charge +2 the passivant has left the vacancy's neighbours, and bonds only to O188 and O78. That charge's energies and levels are those of the open vacancy with the passivant beside it. Bare: In r²SCAN charge +2 lies 0.51 eV lower, by its relaxation alone, once the defect has moved to a site nearby, which isn't counted here. With the passivant: In HSE06 these atoms have left their sites in the clean stack, by up to 1.5 Å: in charge +4, Ga16. The energies and levels of such a charge include that rearrangement. With the passivant: In HSE06's charge +4 the stack has rebonded well beyond the defect, and an atom over 5 Å away has moved by over 1 Å. Its energy and levels include that rearrangement. With the passivant: In HSE06 the far atoms' potential fits the model of charge +4 poorly, so its correction is less sure.", "HSE06": 2.36, "HISS": 2.95, "TASK": 1.53, "r²SCAN": 1.43}]}, {"quantity": "the level +4/+3 with the passivant, in eV over the valence edge of amorphous InGaZnO₄", "methods_and_checks": ["Plane-wave PAW DFT, with waves that fade out about a cutoff of 510 eV and end at 561, the one k-point (¼, ¼, ¼) and 0.01 eV of Gaussian smearing. The meta-GGA r²SCAN and the screened hybrid HSE06 each relaxed all the atoms, at a fixed lattice. The learned potential PET-MAD proposed the forms. Each defect is in its lowest held charge, and a group such as OH is whole unless a note says otherwise. A layer's band edges are calculated apart, in the same functional on a k-mesh, and lined up by the potential at its inner atoms. They are the bulk material's, and lack a thin layer's confinement, though a monolayer's are those of the lone sheet. A crystal's have r²SCAN's shift from spin–orbit coupling, which nothing else has, and a glass's lie in the tails of its bands. Against 10 measured activation energies of H₂'s reaction with dangling bonds and of the H's loss, with zero-point terms, HSE06 was 0.35 eV off on average (16% of their size). That missed our marks, but beat predicting no change between like cases. The others' mean misses were: HISS 0.36 eV (17%), r²SCAN 0.39 eV (18%). At the Si and Ge of a channel, its barriers counted from H₂ in the gas were on average 0.33 eV too low (21%), and its energies to free an H atom 0.48 eV too high (18%). Some of the measured barriers count from H₂ dissolved in the oxide, which could move that first error by 0.1 eV (6%) either way. Those are all in Si, SiGe, SiC or SiO₂, and no other material's, passivant's or step's energy was checked. r²SCAN's anharmonic X–H stretches were on average 2.6% from 12 measured ones, some of them on free surfaces. That failed our check, as it did no better between like cases than predicting no change. Against 10 measured levels of dangling bonds at Si and SiC under SiO₂, HSE06 was 0.58 eV off on average (28% of the gap). That failed our check, as it did no better between like cases than predicting no change. On Si its +1/0 levels were on average 0.31 eV too low (28%), and its 0/−1 levels 0.13 eV too high (12%). On SiC those of a C adatom over a second-layer C, which may not be the measured centre, were 2.01 eV too high (62%). Against 46 measured levels of main-group defects in bulk crystals, placed in the middle of such stacks' channels, HSE06 gave a value for 43, and was 0.13 eV off on average (7% of the gap). That missed our marks, but beat predicting no change between like cases. Against 24 measured levels of transition metals placed likewise, HSE06 was 0.18 eV off on average (13% of the gap). That passed our check. Against 9 measured levels in insulators, which are less surely assigned, HSE06 gave a value for 7, and was 0.54 eV off on average (8% of the insulator's calculated gap), mostly too low. That missed our marks, but beat predicting no change between like cases. Against 36 measured valence offsets at insulators, HSE06 was 0.73 eV off on average (36% of their size), mostly too low. That missed our marks, but beat predicting no change between like cases. HSE06's isotropic hyperfine couplings were a median of 22% from 9 measured ones. That missed our marks, but beat predicting no change between like cases. For amorphous SiO₂ on amorphous InGaZnO₄, the HSE06 barrier for holes from amorphous InGaZnO₄ into amorphous SiO₂, as a mean over its interfaces, is 0.81 eV (51%) under one laboratory's measurement."], "members": [{"member": "at a depth of 2.2 Å (O130, which was bonded to one Ga, one In and one Zn)", "note": "In HSE06 these two charges are never the lowest together. In HSE06's charge +4 the passivant has left the vacancy's neighbours, and bonds only to O61 and O123. That charge's energies and levels are those of the open vacancy with the passivant beside it. In HSE06's charge +3 the passivant has left the vacancy's neighbours, and bonds only to O67 and O128. That charge's energies and levels are those of the open vacancy with the passivant beside it. In HSE06's charge +2 the passivant has left the vacancy's neighbours, and bonds only to O123 and O176. That charge's energies and levels are those of the open vacancy with the passivant beside it. Bare: In r²SCAN charge +2 lies 0.58 eV lower, by its relaxation alone, once the defect has moved to a site nearby, which isn't counted here. With the passivant: In HSE06's charge +4 the stack has rebonded well beyond the defect, and an atom over 5 Å away has moved by over 1 Å. Its energy and levels include that rearrangement. With the passivant: In HSE06 the far atoms' potential fits the model of charge +4 poorly, so its correction is less sure.", "HSE06": 3.17, "HISS": 3.88, "TASK": 1.95, "r²SCAN": 2.12}, {"member": "at a depth of 6.4 Å (O231, which was bonded to one Ga, one In and one Zn)", "note": "In HSE06 these two charges are never the lowest together. In HSE06's charge +4 the passivant has left the vacancy's neighbours, and bonds only to O128 and O225. That charge's energies and levels are those of the open vacancy with the passivant beside it. In HSE06's charge +3 the passivant has left the vacancy's neighbours, and bonds only to O128 and O225. That charge's energies and levels are those of the open vacancy with the passivant beside it. In HSE06's charge +2 the passivant has left the vacancy's neighbours, and bonds only to O188 and O78. That charge's energies and levels are those of the open vacancy with the passivant beside it. Bare: In r²SCAN charge +2 lies 0.51 eV lower, by its relaxation alone, once the defect has moved to a site nearby, which isn't counted here. With the passivant: In HSE06 these atoms have left their sites in the clean stack, by up to 1.5 Å: in charge +4, Ga16. The energies and levels of such a charge include that rearrangement. With the passivant: In HSE06's charge +4 the stack has rebonded well beyond the defect, and an atom over 5 Å away has moved by over 1 Å. Its energy and levels include that rearrangement. With the passivant: In HSE06 the far atoms' potential fits the model of charge +4 poorly, so its correction is less sure.", "HSE06": 3.56, "HISS": 4.27, "TASK": 2.87, "r²SCAN": 2.52}], "agreement": {"margin": 0.05, "HISS against HSE06": {"on_each_member's_sign": {"agree": 2, "disagree": 0}, "on_each_pair's_order": {"agree": 1, "disagree": 0}, "mean_difference": 0.71, "mean_absolute_difference_as_percent_of_the_mean_size": 21.1, "mean_absolute_difference_in_changes_between_members_as_percent_of_their_mean_size": 0.0}, "TASK against HSE06": {"on_each_member's_sign": {"agree": 2, "disagree": 0}, "on_each_pair's_order": {"agree": 1, "disagree": 0}, "mean_difference": -0.955, "mean_absolute_difference_as_percent_of_the_mean_size": 28.4, "mean_absolute_difference_in_changes_between_members_as_percent_of_their_mean_size": 135.9}, "r²SCAN against HSE06": {"on_each_member's_sign": {"agree": 2, "disagree": 0}, "on_each_pair's_order": {"agree": 1, "disagree": 0}, "mean_difference": -1.04, "mean_absolute_difference_as_percent_of_the_mean_size": 31.1, "mean_absolute_difference_in_changes_between_members_as_percent_of_their_mean_size": 2.6}}}, {"quantity": "the level +3/+2 with the passivant, in eV over the valence edge of amorphous InGaZnO₄", "methods_and_checks": ["Plane-wave PAW DFT, with waves that fade out about a cutoff of 510 eV and end at 561, the one k-point (¼, ¼, ¼) and 0.01 eV of Gaussian smearing. The meta-GGA r²SCAN and the screened hybrid HSE06 each relaxed all the atoms, at a fixed lattice. The learned potential PET-MAD proposed the forms. Each defect is in its lowest held charge, and a group such as OH is whole unless a note says otherwise. A layer's band edges are calculated apart, in the same functional on a k-mesh, and lined up by the potential at its inner atoms. They are the bulk material's, and lack a thin layer's confinement, though a monolayer's are those of the lone sheet. A crystal's have r²SCAN's shift from spin–orbit coupling, which nothing else has, and a glass's lie in the tails of its bands. Against 10 measured activation energies of H₂'s reaction with dangling bonds and of the H's loss, with zero-point terms, HSE06 was 0.35 eV off on average (16% of their size). That missed our marks, but beat predicting no change between like cases. The others' mean misses were: HISS 0.36 eV (17%), r²SCAN 0.39 eV (18%). At the Si and Ge of a channel, its barriers counted from H₂ in the gas were on average 0.33 eV too low (21%), and its energies to free an H atom 0.48 eV too high (18%). Some of the measured barriers count from H₂ dissolved in the oxide, which could move that first error by 0.1 eV (6%) either way. Those are all in Si, SiGe, SiC or SiO₂, and no other material's, passivant's or step's energy was checked. r²SCAN's anharmonic X–H stretches were on average 2.6% from 12 measured ones, some of them on free surfaces. That failed our check, as it did no better between like cases than predicting no change. Against 10 measured levels of dangling bonds at Si and SiC under SiO₂, HSE06 was 0.58 eV off on average (28% of the gap). That failed our check, as it did no better between like cases than predicting no change. On Si its +1/0 levels were on average 0.31 eV too low (28%), and its 0/−1 levels 0.13 eV too high (12%). On SiC those of a C adatom over a second-layer C, which may not be the measured centre, were 2.01 eV too high (62%). Against 46 measured levels of main-group defects in bulk crystals, placed in the middle of such stacks' channels, HSE06 gave a value for 43, and was 0.13 eV off on average (7% of the gap). That missed our marks, but beat predicting no change between like cases. Against 24 measured levels of transition metals placed likewise, HSE06 was 0.18 eV off on average (13% of the gap). That passed our check. Against 9 measured levels in insulators, which are less surely assigned, HSE06 gave a value for 7, and was 0.54 eV off on average (8% of the insulator's calculated gap), mostly too low. That missed our marks, but beat predicting no change between like cases. Against 36 measured valence offsets at insulators, HSE06 was 0.73 eV off on average (36% of their size), mostly too low. That missed our marks, but beat predicting no change between like cases. HSE06's isotropic hyperfine couplings were a median of 22% from 9 measured ones. That missed our marks, but beat predicting no change between like cases. For amorphous SiO₂ on amorphous InGaZnO₄, the HSE06 barrier for holes from amorphous InGaZnO₄ into amorphous SiO₂, as a mean over its interfaces, is 0.81 eV (51%) under one laboratory's measurement."], "members": [{"member": "at a depth of 2.2 Å (O130, which was bonded to one Ga, one In and one Zn)", "note": "In HSE06 these two charges are never the lowest together. In HSE06's charge +4 the passivant has left the vacancy's neighbours, and bonds only to O61 and O123. That charge's energies and levels are those of the open vacancy with the passivant beside it. In HSE06's charge +3 the passivant has left the vacancy's neighbours, and bonds only to O67 and O128. That charge's energies and levels are those of the open vacancy with the passivant beside it. In HSE06's charge +2 the passivant has left the vacancy's neighbours, and bonds only to O123 and O176. That charge's energies and levels are those of the open vacancy with the passivant beside it. Bare: In r²SCAN charge +2 lies 0.58 eV lower, by its relaxation alone, once the defect has moved to a site nearby, which isn't counted here. With the passivant: In HSE06's charge +4 the stack has rebonded well beyond the defect, and an atom over 5 Å away has moved by over 1 Å. Its energy and levels include that rearrangement. With the passivant: In HSE06 the far atoms' potential fits the model of charge +4 poorly, so its correction is less sure.", "HSE06": 1.19, "HISS": 1.68, "TASK": 0.48, "r²SCAN": 0.29}, {"member": "at a depth of 6.4 Å (O231, which was bonded to one Ga, one In and one Zn)", "note": "In HSE06 these two charges are never the lowest together. In HSE06's charge +4 the passivant has left the vacancy's neighbours, and bonds only to O128 and O225. That charge's energies and levels are those of the open vacancy with the passivant beside it. In HSE06's charge +3 the passivant has left the vacancy's neighbours, and bonds only to O128 and O225. That charge's energies and levels are those of the open vacancy with the passivant beside it. In HSE06's charge +2 the passivant has left the vacancy's neighbours, and bonds only to O188 and O78. That charge's energies and levels are those of the open vacancy with the passivant beside it. Bare: In r²SCAN charge +2 lies 0.51 eV lower, by its relaxation alone, once the defect has moved to a site nearby, which isn't counted here. With the passivant: In HSE06 these atoms have left their sites in the clean stack, by up to 1.5 Å: in charge +4, Ga16. The energies and levels of such a charge include that rearrangement. With the passivant: In HSE06's charge +4 the stack has rebonded well beyond the defect, and an atom over 5 Å away has moved by over 1 Å. Its energy and levels include that rearrangement. With the passivant: In HSE06 the far atoms' potential fits the model of charge +4 poorly, so its correction is less sure.", "HSE06": 1.16, "HISS": 1.62, "TASK": 0.18, "r²SCAN": 0.34}], "agreement": {"margin": 0.05, "HISS against HSE06": {"on_each_member's_sign": {"agree": 2, "disagree": 0}, "on_each_pair's_order": {"agree": 0, "disagree": 0, "too_close_to_tell": 1}, "mean_difference": 0.475, "mean_absolute_difference_as_percent_of_the_mean_size": 40.4, "mean_absolute_difference_in_changes_between_members_as_percent_of_their_mean_size": null}, "TASK against HSE06": {"on_each_member's_sign": {"agree": 2, "disagree": 0}, "on_each_pair's_order": {"agree": 0, "disagree": 0, "too_close_to_tell": 1}, "mean_difference": -0.845, "mean_absolute_difference_as_percent_of_the_mean_size": 71.9, "mean_absolute_difference_in_changes_between_members_as_percent_of_their_mean_size": null}, "r²SCAN against HSE06": {"on_each_member's_sign": {"agree": 2, "disagree": 0}, "on_each_pair's_order": {"agree": 0, "disagree": 0, "too_close_to_tell": 1}, "mean_difference": -0.86, "mean_absolute_difference_as_percent_of_the_mean_size": 73.2, "mean_absolute_difference_in_changes_between_members_as_percent_of_their_mean_size": null}}}]}